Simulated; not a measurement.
{"formula": "Y2Pt12Si7", "space_group": "P-3", "property": "optical response and colour of a metal", "method": {"name": "r²SCAN", "program": "dft", "known_error": "In our tests on 21 metals, its reflectance near 633 nm missed the measured one by 4 percentage points in the median, but by 19 to 28 in copper, TiN and AuAl₂, and in an earlier test by 38 in VN."}, "notes": ["The spectrum is that of independent particles, without local fields or spin–orbit coupling. The free electrons' damping isn't calculated, but taken as 0.1 eV. The transitions between bands are smeared by 0.1 eV, and their lifetimes, which would smooth peaks and dips, are left out.", "A reflectance is a flat surface's at normal incidence, and the colour is that of its mirror reflection in daylight. They and ε are means over polarisations. The film is free-standing and has that mean ε, and the sunlight is AM1.5G. The sphere is far smaller than the wavelength, and a value for a range is a mean over photon energy.", "The lowest plasmon is taken as the first energy at which ε₁ rises through zero with an ε₂ under 2, or under 5 if that zero is sharp. The strongest peak of energy loss can lie far higher. Over 8 eV ε₁ often grazes zero, so the plasmon can be many eV wide, and another zero could have counted. Its energy hasn't been tested against measurement."], "structure": {"cell": {"a": 9.886, "c": 3.925}, "sites": [["Y", "2d", "1/3", "2/3", 0.2527], ["Pt", "6g", 0.0741, 0.4537, 0.7503], ["Pt", "6g", 0.113, 0.2603, 0.2562], ["Si", "1a", 0, 0, 0], ["Si", "6g", 0.1163, 0.7118, 0.7523]], "relaxed_in": "r²SCAN", "starting_structure": "a calculated one from the Alexandria database"}, "values": {"unscreened_plasma_energy_of_free_electrons_eV": 2.37, "least_unscreened_plasma_energy_over_polarisations_eV": 1.92, "polarisation_of_plasmon_and_onset": "along c", "lowest_plasmon_eV": 19.12, "interband_onset_eV": null, "reflectance_percent": {"450 nm": 44, "550 nm": 47, "633 nm": 53, "650 nm": 54}, "permittivity_at_633_nm": {"ε1": -1.2, "ε2": 17}, "interband_ε2": {"0.5 eV": 74, "0.75 eV": 54, "1 eV": 40, "1.25 eV": 34, "1.5 eV": 24, "2 eV": 17, "3 eV": 13, "5 eV": 10}, "plasmonic_quality_−ε1/ε2_at_633_nm": 0.07, "colour_CIELAB": {"L*": 75, "a*": 3, "b*": 4, "C*": 5}, "sunlight_absorbed_by_an_opaque_piece_percent": 45, "daylight_through_a_10_nm_film_percent": 30, "width_of_hyperbolic_range_eV": 0.0, "absorption_of_a_small_sphere_in_water_um2_per_um3": {"400 to 700 nm": 16, "700 to 1350 nm": 5.0}, "mean_interband_ε2_from_800_to_2500_nm": 43}, "ground_state": {"method": "r²SCAN", "program": "dft", "energy_above_hull_meV_per_atom": 10, "magnetic_order": "none"}, "notes_on_the_results": {"notes": ["The free electrons' plasma energy is 2.37 eV (1.9 across c and 3.1 along c). The plasmon is given for light polarised along c, where the crystal conducts best. That polarisation's ε₁ first rises through zero at 2.61 eV, but with an ε₂ of 11 that is too damped to count as a plasmon. The lowest zero that is sharp, or has little loss, is the plasmon at 19.12 eV.", "For light polarised along c, the ε₂ of the transitions between bands is already over 1 at 0.3 eV, the lowest energy that is looked at, so no onset is given. A clear window, in which it stays under 1 just above the plasmon, is looked for only where the plasmon lies under 5 eV.", "At 633 nm, depending on the polarisation, it reflects 52% across c and 54% along c, a contrast of 2 points.", "The absorption of a small sphere of it in water has no strong, clear peak between 0.5 and 5 eV, but rises to 41 μm² per μm³ by 5 eV. The sphere's plasmon needs ε₁ near −3.5 and a small ε₂.", "From 0.3 eV, the lowest energy that is looked at, to 1.28 eV, ε₁ is negative for one polarisation and positive for another, and that is the widest of several such stretches. But to count as hyperbolic it has to be larger in size than ε₂ in both, and no such range is 0.05 eV wide. Within that stretch it comes nearest at 0.30 eV, where ε is 38 + 86i across c and −36 + 128i along c."]}, "run_times": {"this_property": ["r²SCAN single point with independent-particle optics (21 atoms, 192 k-points, 304 bands, k·p interpolation between the k-points): 2.6 min on 16 vCPUs (Intel Xeon)."]}}